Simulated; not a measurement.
{"formula": "RbCoAsO4", "space_group": "R-3", "property": "magnetic ordering temperature, exchange couplings and magnons", "method": {"name": "r²SCAN+U (U = 2.3 eV on Co) fit to collinear orders' energies, with a classical Monte Carlo", "program": "The DFT code and UppASD 6.0.2", "known_error": "On oxides and fluorides with a U it was mostly too low, and came within a quarter of the measured ordering temperature for 7 of 9 in our first test but only 1 of 11 in a second, where it gave 0.1 to 2 times the measured one, and it was far too high for a ferromagnetic iodide."}, "notes": ["The couplings are from the energies of collinear orders, with the relaxed crystal held. 11 runs were made, in cells of up to 28 atoms. The k-meshes have 24 to 49 points.", "The Curie–Weiss temperature is much rougher than an ordering temperature, and can have the wrong sign where couplings compete.", "A coupling's neighbours are the number of such pairs that an atom of its first site has, on average.", "With the same couplings, quantum spins S would have mean-field and Curie–Weiss temperatures (S + 1)/S times as large as these classical ones.", "With a U the couplings and magnons may still be too strong. Classical spins order too low, which can hide that in the temperature.", "The remaining notes are on the crystal's structure and ground state.", "In our tests on oxides, the gap in r²SCAN with a U missed measured ones by 0.5 eV on average, and was about as often too wide as too narrow.", "r²SCAN+U can choose the wrong magnetic order, or give one to a crystal that really has none."], "caution": "Some of these results are doubtful; see the notes after them.", "structure": {"cell": {"a": 5.077, "c": 29.722}, "sites": [["Rb", "6c", 0, 0, 0.2107], ["Co", "6c", 0, 0, 0.3353], ["As", "6c", 0, 0, 0.0585], ["O", "6c", 0, 0, 0.1148], ["O", "18f", 0.0062, 0.3235, 0.9596]], "relaxed_in": "r²SCAN+U (U = 2.3 eV on Co)", "starting_structure": "a guess, made by putting other elements into another crystal's structure, and relaxing or resizing it with learned potentials"}, "values": {"neel_temperature_K": 7.2, "mean_field_temperature_K": 36, "curie_weiss_temperature_K": 29, "model_keeps_the_order": true, "magnon_bandwidth_meV": 12, "fastest_magnon_speed_km_per_s": 1.2, "mean_spins_with_what_they_induce_μB": {"Co": 3.0}, "chief_couplings": [{"pair": "Co–Co", "distance_Å": 2.93, "neighbours": 3, "spins": "33% opposed", "J_meV": 4.2}, {"pair": "Co–Co", "distance_Å": 5.08, "neighbours": 6, "spins": "67% opposed", "J_meV": 0.03}, {"pair": "Co–Co", "distance_Å": 5.86, "neighbours": 3, "spins": "opposed", "J_meV": -1.75}]}, "ground_state": {"method": "r²SCAN+U", "program": "dft", "energy_above_hull_meV_per_atom": 0, "magnetic_order": "antiferromagnetic"}, "notes_on_the_results": {"notes": ["They are fitted to E = −Σ J e·e over pairs of unit vectors, so a positive J favours parallel spins. There are 4 couplings, out to 9.8 Å, which take in those of longer bonds. Of the couplings, 1 is too small to tell from none, and taken as none. The fit misses the energies by 0.00 meV per spin, where those energies span 9.4 meV per spin.", "All of one atom's couplings add up to: Co +9.37 meV. In such a sum each counts as positive where it favours this order. In the model, parallel spins lie 0.90 meV per spin above this order, with the structure held.", "In the model this order is stable against every small turn, so no spiral, canting or other order lies lower.", "In one direction its order has next to no stiffness, since its layers or chains are hardly coupled or since couplings cancel, and a lone layer or chain of such spins never quite orders. So the Monte Carlo's figure is only an estimate: the temperature at which the order spreads across the finite sample that was simulated, or across one of its layers. Whether and where the real crystal orders would depend on its anisotropy and on quantum fluctuations, which are left out. Couplings that oppose this order cancel 32% of those that favour it. The Monte Carlo's figure is sensitive to errors in that share.", "The magnons are from linear spin-wave theory without anisotropy. The long waves' speed in the slowest direction couldn't be settled."]}, "run_times": {"this_property": ["r²SCAN+U single point, 6 runs (28 atoms, 24 k-points, spin-polarised): 17 to 26 s each on 16 vCPUs (Intel Xeon), summing to 2.1 min.", "r²SCAN+U single point, 5 runs (spin-polarised): from 18 s (14 atoms, 49 k-points) to 36 s (28 atoms, 25 k-points) on 4 vCPUs (Intel Xeon), summing to 2.1 min.", "UppASD, classical Heisenberg Monte Carlo temperature scan with the model's ground state and spin waves, 2 runs (4 spins and 24 couplings per cell, supercells of some thousands of spins): 22 to 79 s each on 16 vCPUs.", "Together these used 69 vCPU-minutes."]}}